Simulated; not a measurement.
{"formula": "Mg2CdS3", "space_group": "Fdd2", "property": "core-level binding energy in X-ray photoemission", "of": {"line": "S 2p3/2"}, "method": {"name": "HSE06 without the valence electrons' spin–orbit coupling, with a core electron taken out of one atom in a supercell of 72 atoms, and the valence electrons relaxed (ΔSCF)", "program": "dft", "known_error": "In our tests without moments, this calculation in HSE06 missed 25 measured lines of B to Ti by 0.45 eV on average, mostly on the low side."}, "notes": ["The hole leaves the supercell charged. The DFT code adds 0.41 eV for its periodic images, with the electrons' permittivity of 4.2 to 4.3 that it gives in r²SCAN.", "Counted from the valence band's top, an energy tells as much of that top as of the atom's charge, and a spectrum that is counted from the Fermi level would lie higher.", "The sites of S are numbered as the structure lists them, and a value without a site is the mean over its atoms.", "The energies are the calculation's own, with no measured line to set their scale. In the supercell, the DFT code's search for a lower state of the electrons was off. Satellites, vibrations and surfaces are left out.", "The remaining notes are on the crystal's structure and ground state.", "The gap in r²SCAN is typically 20 to 30% too narrow, by our tests."], "structure": {"cell": {"a": 8.102, "b": 24.308, "c": 11.464}, "sites": [["Mg", "8a", 0, 0, 0], ["Mg", "8a", 0, 0, 0.4994], ["Mg", "16b", 0.0008, 0.166, 0.4989], ["Cd", "16b", 0.0007, 0.3319, 0.4992], ["S", "16b", 0.0003, 0.2464, 0.3703], ["S", "16b", 0.0077, 0.0814, 0.8751], ["S", "16b", 0.0073, 0.4171, 0.8775]], "relaxed_in": "r²SCAN", "starting_structure": "a calculated one from the Alexandria database"}, "values": {"binding_energy_from_the_valence_band_top_eV": 159.51, "binding_energy_from_the_valence_band_top_by_site_eV": {"S1": 159.53, "S2": 159.47, "S3": 159.53}, "counted_from": "the valence band's top"}, "ground_state": {"method": "r²SCAN", "program": "dft", "energy_above_hull_meV_per_atom": 21, "magnetic_order": "none"}, "notes_on_the_results": {"notes": ["The same calculation in plain r²SCAN gives a mean of 161.97 eV. Part of that difference is the core's own, and alike in all of the element's crystals."]}, "run_times": {"this_property": ["HSE06 single point (24 atoms, 9 k-points): 28 s on 16 vCPUs (AMD EPYC).", "r²SCAN DFPT permittivity and Born charges with their ground state (24 atoms, 25 k-points, further k-points of its own for the field's response): 65 s on 16 vCPUs (AMD EPYC).", "pydefect, image-charge correction: 2 s on 4 vCPUs (AMD EPYC).", "HSE06 ΔSCF core-level binding energy from a ground state and a spin-polarised core-hole run, 3 runs (72 atoms, 3 k-points): 65 min to 1.7 h each on 32 vCPUs (AMD EPYC), summing to 4.1 h.", "r²SCAN single point (24 atoms, 9 k-points): 13 s on 4 vCPUs (AMD EPYC).", "r²SCAN ΔSCF core-level binding energy from a ground state and a spin-polarised core-hole run, 3 runs (72 atoms, 3 k-points): 67 to 96 s each on 16 vCPUs (AMD EPYC), summing to 4.3 min.", "Together these used 132 vCPU-hours."]}}